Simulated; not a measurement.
{"formula": "Ti5Sb3Se", "space_group": "P6_3/mcm", "property": "electric field gradients and quadrupole couplings", "method": {"name": "r²SCAN", "program": "dft", "known_error": "In our tests on 74 crystals, none a known magnet or with a U, 83 quadrupole couplings lay typically 10% from the measured ones, but small ones can be far off, and in four salts with nearly degenerate d orbitals Fe's Mössbauer splittings were mostly 1.6 to 3 times too large."}, "notes": ["The gradients are for atoms at rest. Vzz is the tensor's principal value of largest size. A coupling is the size of eQVzz/h, for the isotope's tabulated quadrupole moment Q (Stone, IAEA, INDC(NDS)-0833, 2021). A site's number counts its element's sites in the structure's order.", "Spin–orbit coupling is left out, which can move the gradients at and beside Sb. In our tests it moved some heavy elements' by next to nothing, and Bi's in Bi₂Se₃ by over half.", "The gradients are those of the magnetic state, whose order, uneven filling of the orbitals or slight distortion can give a site a gradient or an asymmetry that the structure's symmetry forbids. Where it makes a site's atoms differ, the largest is given. An NQR line leaves out the hyperfine field of that order, which would split it."], "caution": "Some of these results are doubtful; see the notes after them.", "values": {"sites": {"Ti1": {"Vzz_1e21_V_per_m2": -2.35, "asymmetry": 0.0, "isotope": "49Ti", "quadrupole_coupling_size_MHz": 14.0, "highest_NQR_line_MHz": 3.01}, "Ti2": {"Vzz_1e21_V_per_m2": 3.57, "asymmetry": 0.01, "isotope": "49Ti", "quadrupole_coupling_size_MHz": 21.3, "highest_NQR_line_MHz": 4.57}, "Sb": {"Vzz_1e21_V_per_m2": 16.1, "asymmetry": 0.07, "Vzz_axis": "along c", "isotope": "121Sb", "quadrupole_coupling_size_MHz": 212, "highest_NQR_line_MHz": 63.4}, "Se": {"Vzz_1e21_V_per_m2": -3.56, "asymmetry": 0.0}}}, "structure": {"cell": {"a": 8.089, "c": 5.842}, "sites": [["Ti", "4d", "1/3", "2/3", 0], ["Ti", "6g", 0.2599, 0, 0.25], ["Sb", "6g", 0.6021, 0, 0.25], ["Se", "2b", 0, 0, 0]], "relaxed_in": "r²SCAN", "starting_structure": "a guess, made by putting other elements into another crystal's structure, and relaxing or resizing it with learned potentials"}, "ground_state": {"method": "r²SCAN", "program": "dft", "energy_above_hull_meV_per_atom": 64, "magnetic_order": "ferromagnetic", "kind_of_order_is_decided_in_this_method": false}, "notes_on_the_results": {"notes": ["By Löwdin's projections, Sb's p orbital along the axis of Vzz holds 1.20 electrons, and the two across it 1.30 each on average. These counts move charge from anions to cations, so they compare only between sites with like neighbours, and to about 0.03 electron. In our tests an imbalance of under 0.2 electron followed the gradient poorly.", "At Ti1, Ti2 and Se, a coarser mesh of k-points may change the gradient by up to a quarter, or by 0.04 × 10²¹ V/m² where it is small.", "The remaining notes are on the crystal's structure and ground state.", "The magnetic order is undecided, since the lowest states are too close to rank with confidence. DFT often gives a metal weak moments that the real one lacks, so this one's may not be real."]}, "run_times": {"this_property": ["r²SCAN single point with electric field gradients, 2 runs (18 atoms, spin-polarised): 75 s (324 k-points) and 1.9 min (704 k-points) on 16 vCPUs (Intel Xeon).", "r²SCAN single point (18 atoms, 324 k-points, spin-polarised): 98 s on 16 vCPUs (Intel Xeon).", "Together these used 76 vCPU-minutes."]}}